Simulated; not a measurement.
{"formula": "Rb6Au5Cl", "space_group": "C2/m", "property": "Mössbauer parameters", "of": {"nucleus": "197Au"}, "method": {"name": "r²SCAN", "program": "dft", "known_error": "Those of linear gold(I) were 11 to 38% too small, and those of square-planar gold(III) up to 1.9 mm/s off, most of all where the measured one is near zero."}, "notes": ["Spin–orbit coupling is left out, which can move the gradients at and beside Au. In our tests it moved some heavy elements' by next to nothing, and Bi's in Bi₂Se₃ by over half.", "Where the asymmetry is near 1, the signs and Vzz's axis say little.", "The line was fitted to shifts from −1.47 to +2.45 mm/s, so one outside that range may be further off.", "The remaining notes are on the crystal's structure and ground state.", "In an intermetallic compound, boride, carbide or silicide of a transition metal, the gap in r²SCAN can be too wide as well as too narrow."], "values": {"sites": {"Au1": {"isomer_shift_mm_per_s": null, "quadrupole_splitting_mm_per_s": 0.15, "Vzz_1e21_V_per_m2": 1.4, "asymmetry": 0.2, "Vzz_axis": "at 44° to its shortest bond (to Rb)"}, "Au2": {"isomer_shift_mm_per_s": null, "quadrupole_splitting_mm_per_s": 0.08, "Vzz_1e21_V_per_m2": 0.7, "asymmetry": 0.97, "Vzz_axis": "along c"}, "Au3": {"isomer_shift_mm_per_s": null, "quadrupole_splitting_mm_per_s": -0.11, "Vzz_1e21_V_per_m2": -1.01, "asymmetry": 0.1, "Vzz_axis": "at 54° to its shortest bond (to Rb)"}}}, "structure": {"cell": {"a": 8.461, "b": 14.631, "c": 8.441, "beta": 109.47}, "sites": [["Rb", "4i", 0.2601, 0, 0.7456], ["Rb", "8j", 0.2421, 0.3389, 0.7435], ["Au", "2a", 0, 0, 0], ["Au", "4g", 0, 0.329, 0], ["Au", "4h", 0, 0.1661, 0.5], ["Cl", "2d", 0, 0.5, 0.5]], "relaxed_in": "r²SCAN", "starting_structure": "a calculated one from the Alexandria database"}, "ground_state": {"method": "r²SCAN", "program": "dft", "energy_above_hull_meV_per_atom": 69, "magnetic_order": "none"}, "notes_on_the_results": {"notes": ["The parameters are for atoms at rest. Velocities are for the γ ray of 77.3 keV. The splitting has the sign of eQVzz, for the ground level's tabulated quadrupole moment Q of +547 mb (Stone, IAEA, INDC(NDS)-0833, 2021). A site's number counts its element's sites in the structure's order.", "At Au1 the isomer shift comes out as +8.44 mm/s.", "At Au2 the isomer shift comes out as +8.44 mm/s.", "At Au3 the isomer shift comes out as +8.51 mm/s.", "By Löwdin's projections in the DFT code, Au1's d orbitals hold 9.96 electrons, and dxy + dx²−y² − (dxz + dyz)/2 − dz² is 0.00, with z along the axis of Vzz; Au2's d orbitals hold 9.96 electrons, and dxy + dx²−y² − (dxz + dyz)/2 − dz² is 0.00, with z along the axis of Vzz; Au3's d orbitals hold 9.96 electrons, and dxy + dx²−y² − (dxz + dyz)/2 − dz² is 0.00, with z along the axis of Vzz. These counts move charge from anions to cations, so they compare only between sites with like neighbours, and to about 0.03 electron. A positive imbalance makes Vzz more positive, but uneven p orbitals, which aren't counted, often outweigh it.", "The isomer shift is against a source in Pt, from the density at the nucleus by a straight line that is fitted to the measured shifts of 12 sites. It misses those by nearly a fifth of their range, so the shift isn't given as a value."]}, "run_times": {"this_property": ["r²SCAN single point with electric field gradients (12 atoms, 100 k-points): 49 s on 4 vCPUs (Intel Xeon).", "r²SCAN single point (12 atoms, 100 k-points): 12 s on 16 vCPUs (Intel Xeon).", "Together these used 6.5 vCPU-minutes."]}}